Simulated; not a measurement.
{"material": "amorphous Hf₆₆Ti₂₈Nb₆ oxide", "family": "amorphous high-κ oxides", "design": {"base": "Hf", "second": "Ti", "second_percent": 28, "third": "Nb", "third_percent": 6, "fourth": null, "fourth_percent": 0, "nitrogen": 0}, "nominal_atomic_percent": {"Hf": 21.78, "Nb": 1.98, "O": 67.0, "Ti": 9.24}, "method": "One cell of this glass, which learned potentials quenched from the melt and DFT then relaxed. One cell's values scatter about the glass's. Springs kept the hot anions from pairing. So fast a quench leaves more disorder than a real glass has, and the composition may really crystallise or unmix. VASP then calculated the cells in r²SCAN+rVV10 at one k-point, without spin. A cell counts as relaxed if no force is over 0.15 eV/Å. A learned potential proposes how the ions follow a strain or a field, and directions in which it slides are pinned. That can leave one cell's modulus a fifth too high. The moduli are Voigt's averages, an upper bound. Neighbours are counted within 1.32 times the cation's usual distance to its three nearest anions, and their means are over the cations. The mean bond length averages each kind of bond's median. The formation energy is from the elements' crystals and molecules, whose runs had their own cutoff and k-meshes, with no correction. The electrons' responses are plain r²SCAN's. The spectrum is of independent electrons on a finer mesh, with the empty bands raised by HSE06's shift. Tauc's line is fitted where α is 30,000 to 200,000 per cm, and no gap is given where it ends well below the cells' lowest transitions. The index is at 633 nm, from ε∞ in a finite field, with that spectrum's dispersion.", "check_against_measurements": {"summary": "Against measurements on dense films and bulk glasses of oxides and oxynitrides, this method's mean error, and its root-mean-square error in a change, were: density 1% low and 5% (45 cases); Young's modulus 18% low and 21% (29 cases); index 1% high and 3% (34 cases); dielectric constant κ 3% low and 37% (76 cases); Tauc gap 13% low and 23% (31 cases, and 1 with no value). Over amorphous materials of all sorts, they were 1% high and 2% for 50 bond lengths, and 1% high and 13% for 53 coordination numbers. No formation energy or thermal conductivity was compared.", "properties": {"density": {"bar": "met", "least_change_taken_as_resolved": "12%"}, "Young's modulus": {"bar": "missed, with an error in a change of 21% (23% among films), against a bar of 11% and 64% for predicting no change", "least_change_taken_as_resolved": "26%"}, "refractive index": {"bar": "missed, with an error in a change of 4.1% among films, against a bar of 3.5% and 19% for predicting no change", "least_change_taken_as_resolved": "7%"}, "dielectric constant κ": {"bar": "missed, with an error in a change of 37% (45% among films), against a bar of 15% and 90% for predicting no change", "least_change_taken_as_resolved": "57%"}, "Tauc gap": {"bar": "missed, with an error in a change of 23%, against a bar of 9% and 39% for predicting no change", "least_change_taken_as_resolved": "26%"}, "mean bond length": {"bar": "missed, with an error in a change of 2.7% among films, against a bar of 2% and 22% for predicting no change", "least_change_taken_as_resolved": "4%"}, "mean coordination number": {"bar": "missed, with an error in a change of 13% (15% among films), against a bar of 10% and 69% for predicting no change", "least_change_taken_as_resolved": "17%"}}}, "atoms_in_the_cell": {"Hf": 22, "Nb": 2, "O": 67, "Ti": 9}, "density_g_per_cm3": 7.588, "youngs_modulus_gpa": 129.575, "mean_coordination": 6.152, "mean_bond_length_angstrom": 2.055, "formation_energy_ev_per_atom": -3.557, "bulk_modulus_gpa": 106.571, "shear_modulus_gpa": 49.938, "failures": [], "structure_from_the_learned_potential": {"cubic_cell_side_angstrom": 10.714, "positions_angstrom": {"Hf": [[6.56, 8.695, 3.309], [8.005, 6.049, 4.699], [7.167, 2.815, 10.695], [4.736, 2.802, 2.368], [9.231, 2.51, 5.248], [4.07, 10.658, 4.697], [0.398, 6.407, 6.965], [7.987, 7.15, 7.714], [9.632, 4.399, 2.163], [8.797, 9.892, 5.634], [3.699, 10.519, 8.021], [9.571, 5.034, 9.728], [0.778, 10.357, 2.72], [10.695, 9.185, 8.806], [4.601, 4.367, 9.359], [10.025, 1.564, 10.47], [9.561, 8.149, 1.189], [2.575, 1.888, 0.174], [7.426, 9.95, 9.378], [4.529, 9.872, 1.326], [5.075, 7.611, 10.048], [6.575, 5.916, 1.656]], "Nb": [[0.897, 6.457, 3.888], [4.241, 5.96, 4.047]], "O": [[5.573, 5.669, 10.577], [2.804, 6.753, 3.195], [5.1, 3.069, 0.221], [7.834, 0.873, 10.634], [6.209, 2.687, 6.124], [7.953, 4.659, 0.53], [9.921, 7.061, 8.61], [6.086, 6.694, 3.859], [3.79, 4.273, 4.671], [5.037, 4.86, 2.49], [0.365, 4.72, 8.176], [3.27, 9.334, 6.118], [9.325, 6.651, 6.153], [0.735, 8.644, 10.629], [4.059, 6.317, 8.679], [8.03, 8.311, 4.638], [7.961, 9.183, 7.432], [9.88, 6.244, 0.652], [7.837, 7.59, 2.046], [10.529, 10.199, 4.597], [6.653, 2.255, 2.028], [6.229, 10.274, 5.218], [9.765, 6.224, 3.567], [9.548, 10.253, 1.906], [6.055, 0.323, 8.195], [3.962, 1.043, 1.598], [9.076, 2.383, 1.459], [0.179, 3.92, 0.345], [9.037, 3.024, 9.516], [1.15, 7.86, 5.237], [8.443, 0.971, 3.998], [6.665, 10.315, 2.165], [4.546, 8.717, 8.234], [2.733, 3.8, 9.926], [10.711, 2.348, 6.554], [4.612, 9.284, 3.364], [2.796, 3.331, 1.719], [1.782, 7.566, 7.827], [2.075, 0.06, 4.389], [4.298, 1.031, 6.511], [1.033, 1.946, 9.348], [6.389, 3.384, 8.835], [3.57, 0.73, 9.698], [8.961, 8.858, 10.19], [7.778, 4.876, 3.034], [2.463, 6.298, 0.495], [2.691, 2.965, 7.022], [8.037, 5.21, 8.4], [6.886, 7.741, 9.261], [0.954, 1.04, 1.13], [9.742, 0.155, 9.057], [5.782, 9.658, 10.465], [2.508, 9.592, 1.985], [10.37, 9.172, 6.779], [6.747, 6.111, 6.442], [5.404, 7.713, 1.471], [1.046, 5.327, 5.346], [4.455, 1.888, 4.184], [8.215, 4.166, 5.749], [4.032, 6.731, 5.743], [0.543, 8.202, 2.466], [8.276, 0.986, 6.503], [1.654, 10.252, 7.799], [10.098, 3.289, 3.727], [4.866, 4.352, 7.21], [3.432, 8.711, 10.663], [0.946, 5.11, 2.455]], "Ti": [[1.304, 9.639, 5.862], [1.839, 4.656, 0.861], [3.538, 7.478, 7.331], [8.049, 0.89, 2.233], [4.236, 3.022, 6.0], [2.047, 8.041, 0.983], [6.818, 4.281, 7.165], [1.073, 2.982, 7.816], [6.425, 0.869, 6.536]]}}, "structure_relaxed_by_dft": {"cubic_cell_side_angstrom": 10.711, "positions_angstrom": {"Hf": [[6.556, 8.682, 3.294], [8.003, 6.043, 4.694], [7.177, 2.812, 10.694], [4.735, 2.81, 2.373], [9.224, 2.5, 5.24], [4.072, 10.657, 4.701], [0.393, 6.422, 6.958], [7.987, 7.143, 7.711], [9.63, 4.392, 2.154], [8.789, 9.883, 5.638], [3.697, 10.518, 8.023], [9.583, 5.036, 9.72], [0.779, 10.36, 2.73], [10.673, 9.184, 8.796], [4.606, 4.359, 9.363], [10.023, 1.557, 10.466], [9.557, 8.159, 1.182], [2.569, 1.889, 0.181], [7.409, 9.94, 9.377], [4.518, 9.882, 1.322], [5.07, 7.601, 10.052], [6.586, 5.91, 1.647]], "Nb": [[0.895, 6.454, 3.873], [4.248, 5.962, 4.035]], "O": [[5.581, 5.661, 10.577], [2.81, 6.751, 3.179], [5.095, 3.067, 0.232], [7.828, 0.865, 10.63], [6.198, 2.694, 6.116], [7.968, 4.663, 0.536], [9.916, 7.053, 8.608], [6.097, 6.689, 3.86], [3.802, 4.286, 4.68], [5.041, 4.865, 2.487], [0.365, 4.729, 8.165], [3.282, 9.351, 6.131], [9.314, 6.631, 6.147], [0.727, 8.656, 10.619], [4.059, 6.302, 8.688], [8.029, 8.312, 4.632], [7.972, 9.183, 7.437], [9.902, 6.25, 0.642], [7.846, 7.578, 2.042], [10.529, 10.246, 4.632], [6.65, 2.255, 2.034], [6.226, 10.284, 5.228], [9.759, 6.212, 3.563], [9.543, 10.242, 1.902], [6.035, 0.307, 8.194], [3.96, 1.056, 1.616], [9.057, 2.379, 1.443], [0.179, 3.913, 0.343], [9.033, 3.024, 9.519], [1.15, 7.872, 5.206], [8.432, 0.963, 3.996], [6.659, 10.307, 2.152], [4.529, 8.71, 8.252], [2.733, 3.798, 9.925], [10.703, 2.349, 6.552], [4.611, 9.293, 3.357], [2.798, 3.341, 1.721], [1.797, 7.567, 7.811], [2.089, 0.04, 4.368], [4.286, 1.045, 6.522], [1.035, 1.95, 9.353], [6.393, 3.377, 8.841], [3.554, 0.684, 9.73], [8.951, 8.847, 10.17], [7.777, 4.87, 3.031], [2.466, 6.303, 0.477], [2.678, 2.973, 7.028], [8.042, 5.202, 8.394], [6.874, 7.736, 9.246], [0.949, 1.046, 1.142], [9.734, 0.161, 9.042], [5.772, 9.642, 10.461], [2.495, 9.604, 1.963], [10.367, 9.106, 6.766], [6.741, 6.105, 6.44], [5.419, 7.712, 1.48], [1.054, 5.339, 5.347], [4.449, 1.899, 4.199], [8.207, 4.155, 5.739], [4.048, 6.755, 5.726], [0.539, 8.201, 2.467], [8.272, 0.992, 6.501], [1.638, 10.25, 7.791], [10.093, 3.272, 3.713], [4.865, 4.345, 7.222], [3.433, 8.692, 10.676], [0.943, 5.106, 2.446]], "Ti": [[1.306, 9.627, 5.871], [1.842, 4.663, 0.849], [3.555, 7.46, 7.333], [8.031, 0.886, 2.231], [4.229, 3.018, 6.001], [2.034, 8.041, 0.977], [6.825, 4.29, 7.168], [1.062, 2.986, 7.816], [6.422, 0.878, 6.541]]}}, "run_times": ["melt and quench on the learned potential PET-MAD-S 1.6 (with VASP's single points, to correct its pressure), 6 runs (97 to 103 atoms): 6,106 to 11,643 s each on 4 vCPUs (AMD EPYC, Intel Xeon).", "r²SCAN+rVV10 relaxation in VASP, 6 runs (97 to 103 atoms): 323 to 2,230 s each on 16 vCPUs (AMD EPYC, Intel Xeon).", "r²SCAN response to a field in VASP, 4 runs (97 to 103 atoms): 1,819 to 2,492 s each on 16 vCPUs (AMD EPYC).", "r²SCAN+rVV10 force constants in VASP, 4 runs (97 to 103 atoms): 936 to 1,815 s each on 16 vCPUs (AMD EPYC).", "r²SCAN+rVV10 elastic constants in VASP, 6 runs (97 to 103 atoms): 1,133 to 3,286 s each on 16 vCPUs (AMD EPYC, Intel Xeon).", "HSE06 levels in VASP, 4 runs (97 to 103 atoms): 187 to 370 s each on 16 vCPUs (AMD EPYC, Intel Xeon).", "r²SCAN optical spectrum in VASP, 4 runs (97 to 103 atoms): 536 to 741 s each on 16 vCPUs (AMD EPYC, Intel Xeon)."]}